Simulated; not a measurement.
{"formula": "GdCuSnSe3", "space_group": "Cmcm", "property": "orbital make-up of the electronic states", "method": {"name": "r²SCAN, with Löwdin's projections of the states", "program": "our DFT code", "known_error": "In our tests on 61 crystals, our DFT code and VASP agreed within 0.05 eV on a centre and 1 point on a share nine times in ten, but another choice of orbitals often changes a share by 10 to 60% of itself, and typically moves a centre by 0.1 eV, or by 0.3 for an early metal's d and 0.7 for a metal's p."}, "notes": ["Our DFT code projects the states on free atoms' orbitals, made orthogonal by Löwdin's method, and our own script averages over energy, so counts and shares are approximate.", "A shell's centre is the mean energy of the middle 80% of its filled states, over all its element's atoms, and its marks are the means around their 10% and 90% points. Its count includes its share of the bonds, so a formally empty shell has one too.", "r²SCAN puts Gd's filled 4f states about 3 eV too high, and its empty ones too low.", "Energies are from the valence-band top, and states are counted down to −12 eV, or −17 for Gd 5d, Sn 5s, Sn 5p and Se 4p. A shell may have gaps between its marks, so its centre is a mean and needn't be a level. Weight in a distant band can pull a mark far out, and the centre too.", "The shares of the highest filled and the lowest empty state are means over any states that are degenerate with them. Those within 0.3 eV can differ, since a flatter band nearby can outweigh that state.", "The rest of the states lies in shells that aren't named, such as most elements' outer s, or in no orbital, as between the atoms. Most metals' empty p shells aren't projected on, so their neighbours' counts and shares take in part of that weight.", "The d shell of Gd is wide enough to take in part of the neighbours' states, so its weight in the filled states can be too high.", "These states are calculated without spin–orbit coupling, which would split Gd 4f, Se 4p and Sn 5p.", "The remaining notes are on the crystal's structure and ground state.", "The gap in r²SCAN is typically 20 to 30% too narrow, by our tests.", "r²SCAN can choose the wrong magnetic order, or give one to a crystal that really has none."], "values": {"filled_shells": {"Gd 5d": {"electrons_per_atom": 1.9, "centre_eV": null, "lower_mark_eV": null, "upper_mark_eV": -0.9}, "Gd 4f": {"electrons_per_atom": 7.1, "centre_eV": -5.08, "lower_mark_eV": -5.1, "upper_mark_eV": -5.0}, "Cu 3d": {"electrons_per_atom": 9.7, "centre_eV": -2.01, "lower_mark_eV": -3.3, "upper_mark_eV": -0.8}, "Sn 5s": {"electrons_per_atom": 1.9, "centre_eV": -5.96, "lower_mark_eV": -7.9, "upper_mark_eV": -1.4}, "Sn 5p": {"electrons_per_atom": 1.5, "centre_eV": null, "lower_mark_eV": null, "upper_mark_eV": -1.5}, "Se 4p": {"electrons_per_atom": 4.7, "centre_eV": -2.81, "lower_mark_eV": -4.9, "upper_mark_eV": -0.8}}, "shares_within_0.3_eV_of_the_valence_band_top_percent": {"Se 4p": 55, "Cu 3d": 29, "Sn 5s": 6, "Gd 5d": 4, "Gd 4f": 2, "Sn 5p": 2, "the rest": 3}, "shares_within_0.3_eV_of_the_conduction_band_bottom_percent": {"Sn 5p": 36, "Gd 5d": 31, "Se 4p": 11, "Gd 4f": 9, "Cu 3d": 3, "the rest": 10}, "shares_of_the_highest_filled_state_percent": {"Se 4p": 56, "Cu 3d": 29, "Sn 5s": 10, "Sn 5p": 1, "Gd 4f": 1, "the rest": 3}, "shares_of_the_lowest_empty_state_percent": {"Sn 5p": 46, "Gd 5d": 28, "Se 4p": 9, "Gd 4f": 3, "Cu 3d": 2, "the rest": 11}}, "structure": {"cell": {"a": 4.034, "b": 13.444, "c": 10.69}, "sites": [["Gd", "4a", 0, 0, 0], ["Cu", "4c", 0, 0.472, 0.25], ["Sn", "4c", 0, 0.763, 0.25], ["Se", "4c", 0, 0.0821, 0.25], ["Se", "8f", 0, 0.3576, 0.0725]], "relaxed_in": "r²SCAN", "starting_structure": "a calculated one from the Open Quantum Materials Database"}, "ground_state": {"method": "r²SCAN", "program": "our DFT code", "energy_above_hull_meV_per_atom": 43, "magnetic_order": "antiferromagnetic"}, "notes_on_the_results": {"notes": ["Part of Gd 5d lies far down, among the s bands, which pull its lower mark down to −11.9 eV, and can pull its centre too, which comes out at −3.62 eV, so neither is given as a value.", "Part of Sn 5p lies far down, among the s bands, which pull its lower mark down to −11.9 eV, and can pull its centre too, which comes out at −4.29 eV, so neither is given as a value."]}, "run_times": {"this_property": ["Our DFT code, r²SCAN single point with density of states (12 atoms, 147 k-points, 1,176-point k-mesh for the density of states, spin-polarised): 3.7 min on 16 vCPUs (Intel Xeon)."]}}